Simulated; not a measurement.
{"formula": "BiICl2", "space_group": "C2/m", "property": "refractive index and optical absorption", "method": {"name": "r²SCAN+rVV10 by independent particles, moved to HSE06's gap, without excitons, local fields, phonons or spin–orbit coupling", "program": "dft", "known_error": "In our tests on 54 crystals with direct gaps over 1.2 eV, it missed the refractive index measured below the gap by 3% on average, while Abbe numbers were about a quarter too high, and absorption near the edge was often only half the measured."}, "notes": ["Local fields would lower the index and the absorption most for light polarised perpendicular to its layers. In our tests on four layered semiconductors, that index less the one within the layers was 0.2 to 0.6 too high, so a large birefringence may be half the real one, and a small one many times too small or of the wrong sign. If p, d or f levels of Bi and I form a band edge, spin–orbit coupling mixes them, which can shrink the spread between polarisations.", "The onsets share the error of HSE06's gap. In our tests on 56 compounds of Tl, Pb or Bi, HSE06 without spin–orbit coupling missed the measured gap by 0.5 eV on average, and was usually too wide.", "Coordinates of k are in the reciprocal axes of the conventional cell.", "The remaining notes are on the crystal's structure and ground state.", "Without spin–orbit coupling, the gap in r²SCAN+rVV10 of a compound of Pb, Bi or Po can be far wider than the real one, as it is in PbTe and Bi₂Te₃.", "With spin–orbit coupling a gap in r²SCAN+rVV10 is usually too narrow, so it needn't be nearer the real one than the gap without."], "caution": "Some of these results are doubtful; see the notes after them.", "values": {"refractive_index_at_long_wavelengths": 2.25, "electronic_permittivity": 5.08, "refractive_index_at_589_nm": 2.4, "refractive_index_at_589_nm_by_polarisation": {"at 37° from a": 2.17, "at 48° from c": 2.49, "along b": 2.52}, "birefringence_at_long_wavelengths": 0.264, "birefringence_at_589_nm": 0.351, "abbe_number": 11, "onset_of_direct_absorption_at_1_per_μm_eV": 3.5, "onset_above_band_gap_eV": 0.15, "onset_of_direct_absorption_at_10_per_μm_eV": 3.81, "direct_absorption_at_589_nm_per_μm": 0, "efficiency_of_an_ideal_solar_cell_0.5_μm_thick_by_direct_absorption_percent": 1.3}, "structure": {"cell": {"a": 6.782, "b": 13.076, "c": 6.478, "beta": 101.18}, "sites": [["Bi", "4g", 0, 0.1644, 0], ["I", "4i", 0.229, 0, 0.2879], ["Cl", "8j", 0.2154, 0.3156, 0.2414]], "relaxed_in": "r²SCAN+rVV10", "starting_structure": "a calculated one, made by putting other elements into a structure from the Materials Project or the Crystallography Open Database and relaxing it with the learned potential PET-OMat"}, "ground_state": {"method": "r²SCAN+rVV10", "program": "dft", "energy_above_hull_meV_per_atom": 24, "magnetic_order": "none"}, "notes_on_the_results": {"notes": ["Every transition is moved up by 0.44 eV, which makes the least direct gap 3.41 eV, as in HSE06. The band gap in HSE06 is 3.35 eV, and without phonons nothing is absorbed between the two.", "The transition across r²SCAN+rVV10's least direct gap, at the zone-boundary point k = (0, 0, 0.5), is allowed: its Kane energy 2|p|²/m is 1.12 eV, as a mean over polarisations.", "Some polarisation reaches 1 per μm at 3.43 eV, and at 3.70 eV all of them do, a spread of 0.27 eV. The first polarisation lies at 30° from c and the last at 29° from a, 80° apart.", "Up to 10 eV, the mean ε₂, smoothed by 0.1 eV, has peaks of 10 at 5.4 eV and 2.7 at 8.7 eV.", "Spin–orbit coupling, which is left out, narrows the least direct gap by 1.06 eV, and may move the onsets by as much. The Abbe number would be lower, with the edge so near to blue light. A solar cell's efficiency could be far from this one."]}, "run_times": {"this_property": ["HSE06 single point with band energies (8 atoms, 36 k-points, bands at 5 k-points): 9 s on 16 vCPUs (AMD EPYC).", "r²SCAN+rVV10 single point with independent-particle optics (8 atoms, 80 k-points, 95 bands, k·p interpolation between the k-points): 59 s on 4 vCPUs (AMD EPYC).", "r²SCAN+rVV10 single point with independent-particle optics (8 atoms, 80 k-points, 1 k-point for the optics, 20 empty bands): 32 s on 4 vCPUs (AMD EPYC).", "Together these used 8.5 vCPU-minutes."]}}